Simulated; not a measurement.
{"formula": "Ce2RhIn8", "space_group": "P4/mmm", "property": "relaxed structure and formation energy", "method": {"name": "r²SCAN", "program": "dft", "known_error": "On alloys and other crystals with few anions or none in our tests, it missed measured formation enthalpies by 0.05 eV per atom and volumes by 1.5% on average."}, "notes": ["A learned potential took the relaxation's first steps, and DFT finished it. No distortion of lower symmetry was looked for, except any that an order of spins or orbitals brings, so the crystal may be unstable against one.", "The hull is built from a list of measured and predicted phases of these elements, in the same method. Most of those were relaxed by a learned potential and then loosely by DFT, which in a few left the potential's cell as it was.", "In our tests the cohesive energies of 22 transition metals missed by 0.4 eV per atom on average, and a compound carries its elements' errors in proportion.", "The states at the Fermi level are averaged over about 0.1 eV.", "A label such as In1 counts that element's sites, in the structure's order.", "The formation energy is relative to fcc Ce, fcc Rh and tetragonal In.", "Our list of phases has no other structure of this formula, so none was compared.", "r²SCAN leaves the 4f electron of trivalent Ce at the Fermi level, which can make an insulator a metal. A partly filled 4f shell has several states in r²SCAN, and a calculation can end in one that is up to 0.1 eV per atom above the lowest.", "r²SCAN can give a metal moments that are too large, or that the real one lacks, and can choose the wrong order.", "The moment on Ce is the spin alone, without the orbital moment, which opposes the spin and is usually larger."], "values": {"formation_energy_eV_per_atom": -0.57, "energy_above_hull_meV_per_atom": 0, "cohesive_energy_eV_per_atom": 3.53, "band_gap_eV": 0.0, "states_at_fermi_level_per_eV_per_atom": 0.51, "unenhanced_sommerfeld_coefficient_mJ_per_K2_per_mol_of_atoms": 1.2, "density_g_per_cm3": 8.02, "volume_Å3_per_atom": 24.5, "magnetic_order": "antiferromagnetic", "kind_of_order_is_decided_in_this_method": true, "net_moment_μB_per_formula_unit": 0.0, "dimensions_of_bonding": 3, "is_polar": false, "nearest_neighbours_Å": {"Rh–In": 2.77, "In–In": 2.94, "Ce–In": 3.28}, "neighbours": {"Ce": "12 In (4 at 3.28, 4 at 3.32 and 4 at 3.33 Å)", "Rh": "8 In at 2.77 Å [cube]", "In1": "8 In (4 at 3.32 and 4 at 3.34 Å) and 4 Ce at 3.33 Å [cuboctahedron]", "In2": "8 In (4 at 3.27 and 4 at 3.34 Å) and 4 Ce at 3.32 Å [cuboctahedron]", "In3": "2 Rh at 2.77 Å, 7 In (1 at 2.94, 2 at 3.27 and 4 at 3.32 Å) and 2 Ce at 3.28 Å"}, "shortest_distances_of_other_pairs_Å": {"Ce–Rh": 3.76}, "lowest_mixture_of_other_formulas": [{"formula": "Ce3RhIn11", "space_group": "P4/mmm", "share_of_atoms": 0.682, "formation_energy_eV_per_atom": -0.565, "structure_is_by_analogy": true}, {"formula": "CeRhIn5", "space_group": "P4/mmm", "share_of_atoms": 0.318, "formation_energy_eV_per_atom": -0.569, "structure_is_from": "the Materials Project"}], "energy_above_that_mixture_meV_per_atom": -3}, "measured": ["Measured at 298 K: a = 4.667 Å and c = 12.247 Å (Macaluso et al., Chemistry of Materials, 2003; COD 4000239). The relaxed volume is 1.0% larger. In the measured cell, the relaxed fractional coordinates put every atom within 0.01 Å of its measured place.", "The measured magnetic order is antiferromagnetic, in an incommensurate pattern, at low temperature (quoted by Kratochvilova et al., arXiv:1504.04503, 2015).", "The measured ordered moment of its Ce atoms is 0.55 μB, by neutron scattering (quoted by Yashima et al., arXiv:0910.1679, 2009). In Ce the orbital moment opposes the spin and is often the larger, so the measured moment can't be compared with a calculated spin, and any nearness of the two is chance.", "The measured Néel temperature is 2.8 K, by electrical resistivity, on a single crystal (Nicklas et al., arXiv:cond-mat/0204064, 2002).", "The measured direction of the moments is tilted by 38° from c towards the basal plane, by neutron diffraction, on a single crystal (quoted by Klein et al., arXiv:2505.04238, 2025).", "The measured Weiss temperature is −8 K, along c, fitted above 100 K, from the magnetic susceptibility, on a single crystal (Kratochvilova et al., arXiv:1504.04503, 2015).", "The measured Weiss temperature is −68 K, in the basal plane, for a field along a, fitted above 50 K, from the magnetic susceptibility, on a single crystal (Kratochvilova et al., arXiv:1504.04503, 2015).", "The measured effective moment of the f ion is 2.6 μB, along c, fitted above 100 K, by magnetic susceptibility, on a single crystal (Kratochvilova et al., arXiv:1504.04503, 2015).", "The measured effective moment of the f ion is 2.5 μB, in the basal plane, with the field along a, fitted above 50 K, by magnetic susceptibility, on a single crystal (Kratochvilova et al., arXiv:1504.04503, 2015).", "The measured bulk modulus is 71.4 GPa, at 295 K, by high-pressure x-ray diffraction, on a powder (Kumar et al., arXiv:cond-mat/0405043, 2004).", "The measured slope of the bulk modulus with pressure is 3.85, at 295 K, by high-pressure x-ray diffraction, on a powder (Kumar et al., arXiv:cond-mat/0405043, 2004).", "The measured Sommerfeld coefficient is about 800 mJ/K² per mole of formula units, in the paramagnetic state, above the Néel temperature, from the heat capacity, on a single crystal (Thompson et al., arXiv:cond-mat/0012260, 2000).", "A real order can be non-collinear, or repeat over a longer distance than any of the few arrangements that are calculated.", "An ordered moment that is measured by neutrons includes the orbital part, and in an antiferromagnet is lowered by zero-point fluctuations of the spins, while a calculated one is the spin within a sphere.", "Measured: Sommerfeld coefficient 72.7 mJ/(K² mol of atoms) (roughly, in the paramagnetic state, above the Néel temperature, from the heat capacity, on a single crystal).", "Measured: volume 24.25 Å³/atom (298 K, diffraction)."], "structure": {"cell": {"a": 4.695, "c": 12.225}, "sites": [["Ce", "2g", 0, 0, 0.3073], ["Rh", "1a", 0, 0, 0], ["In", "2e", 0, 0.5, 0.5], ["In", "2h", 0.5, 0.5, 0.3059], ["In", "4i", 0, 0.5, 0.1201]], "relaxed_in": "r²SCAN", "before_relaxation": {"source": "a measured one from the Crystallography Open Database", "space_group": "P4/mmm", "cell": {"a": 4.667, "c": 12.247}, "sites": [["Ce", "2g", 0, 0, 0.307], ["Rh", "1a", 0, 0, 0], ["In", "2e", 0, 0.5, 0.5], ["In", "2h", 0.5, 0.5, 0.3056], ["In", "4i", 0, 0.5, 0.1194]]}}, "notes_on_the_results": {"notes": ["The relaxed crystal is itself among the listed phases, one from the Materials Project, and the Materials Project or the COD lists a sample in its space group."]}, "run_times": {"relaxation_and_ground_state": ["r²SCAN single point, 4 runs (11 atoms): from 26 s (128 k-points, light settings) to 1.9 min (128 k-points, spin-polarised, light settings) on 4 vCPUs (AMD EPYC), summing to 3.6 min.", "r²SCAN single point, 13 runs (spin-polarised): from 44 s (11 atoms, 384 k-points) to 2.2 min (22 atoms, 64 k-points, light settings) on 16 vCPUs (AMD EPYC), summing to 16 min.", "r²SCAN relaxation (11 atoms, 144 k-points, spin-polarised, 6 steps): 93 s on 16 vCPUs (AMD EPYC).", "r²SCAN single point with band energies (22 atoms, 192 k-points, bands at 63 k-points, spin-polarised): 2.1 min on 16 vCPUs (AMD EPYC).", "Together these used 5.5 vCPU-hours."]}}